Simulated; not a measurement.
{"formula": "RhGeTe3", "space_group": "R-3", "property": "refractive index and optical absorption", "method": {"name": "r²SCAN+rVV10 by independent particles, moved to HSE06's gap, without excitons, local fields, phonons or spin–orbit coupling", "program": "dft", "known_error": "In our tests on 54 crystals with direct gaps over 1.2 eV, it missed the refractive index measured below the gap by 3% on average, while Abbe numbers were about a quarter too high, and absorption near the edge was often only half the measured."}, "notes": ["Local fields would lower the index and the absorption most for light polarised perpendicular to its layers. In our tests on four layered semiconductors, that index less the one within the layers was 0.2 to 0.6 too high, so a large birefringence may be half the real one, and a small one many times too small or of the wrong sign. If p, d or f levels of Te form a band edge, spin–orbit coupling mixes them, which can brighten a weak or forbidden transition, though not one that parity forbids.", "The onsets share the error of HSE06's gap. In our tests on 13 compounds of Ru, Rh or Os without moments, to which it gave under 2.3 eV, HSE06's gap was always wider than the measured one, by 0.35 eV on average.", "Coordinates of k are in the reciprocal axes of the conventional cell.", "The remaining notes are on the crystal's structure and ground state.", "With spin–orbit coupling a gap in r²SCAN+rVV10 is usually too narrow, so it needn't be nearer the real one than the gap without."], "caution": "Some of these results are doubtful; see the notes after them.", "values": {"refractive_index_at_long_wavelengths": 3.97, "electronic_permittivity": 15.7, "refractive_index_at_589_nm": 4.3, "refractive_index_at_589_nm_by_polarisation": {"across c": 4.65, "along c": 3.5}, "birefringence_at_long_wavelengths": 0.545, "birefringence_at_589_nm": 1.145, "abbe_number": null, "onset_of_direct_absorption_at_1_per_μm_eV": 1.23, "onset_above_band_gap_eV": 0.63, "onset_of_direct_absorption_at_10_per_μm_eV": 1.45, "direct_absorption_at_589_nm_per_μm": 27, "efficiency_of_an_ideal_solar_cell_0.5_μm_thick_by_direct_absorption_percent": 11.1}, "structure": {"cell": {"a": 6.815, "c": 19.986}, "sites": [["Rh", "6c", 0, 0, 0.1652], ["Ge", "6c", 0, 0, 0.4403], ["Te", "18f", 0.0042, 0.3801, 0.4192]], "relaxed_in": "r²SCAN+rVV10", "starting_structure": "a calculated one from the Alexandria database"}, "ground_state": {"method": "r²SCAN+rVV10", "program": "dft", "energy_above_hull_meV_per_atom": 26, "magnetic_order": "none"}, "notes_on_the_results": {"notes": ["Every transition is moved up by 0.49 eV, which makes the least direct gap 1.23 eV, as in HSE06. The band gap in HSE06 is 0.60 eV, and without phonons nothing is absorbed between the two.", "The transition across r²SCAN+rVV10's least direct gap, at a point near k = (0.19, 0.17, 0.88), is weak: its Kane energy 2|p|²/m is 0.42 eV, as a mean over polarisations (0.15 across c and 0.97 along c). The first transition at that point whose mean Kane energy is 1 eV or more lies 1.22 eV higher.", "The polarisations' onsets lie close together: their spread, from where one reaches 1 per μm to where all do, is 0.03 eV.", "Up to 8 eV, the mean ε₂, smoothed, has peaks of 24 at 2.9 eV and 11 at 5.6 eV.", "Light of 589 nm lies above the direct gap, so the index there is the real part of a complex one, which we haven't tested and which can change fast with the wavelength. The mean index rises by 0.3426 from 656 to 486 nm, for an Abbe number of 9.6, which doesn't count, since the crystal absorbs at or near those wavelengths.", "Sunlight (AM1.5G) offers 62.3 mA/cm² above the band gap of 0.60 eV, of which a film 500 nm thick on a mirror, with no reflection at its front, absorbs 38.1 by direct transitions. With only the radiative loss of a perfect absorber with that gap, a film's efficiency would be 11.1%. With so indirect a gap a real film also absorbs with a phonon's help, as silicon does, and could be far more efficient.", "Spin–orbit coupling, which is left out, narrows the least direct gap by 0.11 eV, and may move the onsets by as much. A solar cell's efficiency could be far from this one.", "The remaining notes are on the crystal's structure and ground state.", "In r²SCAN+rVV10, a gap as narrow as this crystal's is often half the real one, or less."]}, "run_times": {"this_property": ["HSE06 single point with band energies (10 atoms, 4×4×4 k-mesh, bands at 3 k-points): 33 s on 16 vCPUs (AMD EPYC).", "HSE06 single point (10 atoms, 4×4×4 k-mesh): 40 s on 16 vCPUs (AMD EPYC).", "r²SCAN+rVV10 single point with independent-particle optics, 2 runs (10 atoms, 5×5×5 k-mesh): 38 s (1 k-point for the optics, 26 empty bands) and 25 min (59 empty bands) on 4 vCPUs (AMD EPYC).", "Together these used 2.0 vCPU-hours."]}}